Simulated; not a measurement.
{"formula": "CsGa7", "space_group": "R-3m", "property": "electric field gradients and quadrupole couplings", "method": {"name": "r²SCAN", "program": "dft", "known_error": "In our tests on 74 crystals, 83 quadrupole couplings of various elements lay typically 10% from the measured ones, and within 25% four times in five, though small ones can be far off."}, "notes": ["The gradients are for atoms at rest. Vzz is the tensor's principal value of largest size. A coupling is the size of eQVzz/h, for the isotope's tabulated quadrupole moment Q (Stone, IAEA, INDC(NDS)-0833, 2021). A site's number counts its element's sites in the structure's order."], "caution": "Some of these results are doubtful; see the notes after them.", "values": {"sites": {"Cs": {"Vzz_1e21_V_per_m2": -4.6, "asymmetry": 0.0, "isotope": "133Cs", "quadrupole_coupling_size_MHz": 0.382, "highest_NQR_line_MHz": 0.082}, "Ga1": {"Vzz_1e21_V_per_m2": -3.29, "asymmetry": 0.0, "Vzz_axis": "along c (towards a neighbouring Ga)", "isotope": "69Ga", "quadrupole_coupling_size_MHz": 13.6, "highest_NQR_line_MHz": 6.79}, "Ga2": {"Vzz_1e21_V_per_m2": 2.41, "asymmetry": 0.76, "Vzz_axis": "at 55° to its shortest bond (to Ga)", "isotope": "69Ga", "quadrupole_coupling_size_MHz": 9.97, "highest_NQR_line_MHz": 5.44}, "Ga3": {"Vzz_1e21_V_per_m2": -5.08, "asymmetry": 0.32, "Vzz_axis": "towards a neighbouring Ga", "isotope": "69Ga", "quadrupole_coupling_size_MHz": 21.0, "highest_NQR_line_MHz": 10.7}}}, "structure": {"cell": {"a": 6.644, "c": 28.889}, "sites": [["Cs", "6c", 0, 0, 0.1936], ["Ga", "6c", 0, 0, 0.4549], ["Ga", "18h", 0.1329, 0.8671, 0.6848], ["Ga", "18h", 0.1396, 0.8604, 0.0752]], "relaxed_in": "r²SCAN", "starting_structure": "a measured one from the Crystallography Open Database"}, "ground_state": {"method": "r²SCAN", "program": "dft", "energy_above_hull_meV_per_atom": 0, "magnetic_order": "none"}, "notes_on_the_results": {"notes": ["By Löwdin's projections, Ga1's p orbital along the axis of Vzz holds 0.75 electrons, and the two across it 0.68 each on average; Ga2's p orbital along the axis of Vzz holds 0.65 electrons, and the two across it 0.69 each on average; Ga3's p orbital along the axis of Vzz holds 0.73 electrons, and the two across it 0.61 each on average. These counts move charge from anions to cations, so they compare only between sites with like neighbours, and to about 0.03 electron. In our tests an imbalance of under 0.2 electron followed the gradient poorly.", "At Cs, a coarser mesh of k-points may change the gradient by up to a quarter, or by 0.04 × 10²¹ V/m² where it is small."]}, "run_times": {"this_property": ["r²SCAN single point with electric field gradients, 2 runs (16 atoms): 10 s (256 k-points) and 22 s (675 k-points) on 16 vCPUs (AMD EPYC).", "r²SCAN single point (16 atoms, 256 k-points): 14 s on 16 vCPUs (AMD EPYC).", "Together these used 12 vCPU-minutes."]}}